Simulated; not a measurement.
{"formula": "BaSi2O5", "space_group": "Pnma", "property": "the electronic and static permittivities, Born charges and optical vibrations at Γ", "method": {"name": "the dielectric response, starting from the crystal as relaxed in r²SCAN+rVV10", "program": "our DFT code", "run_in": "r²SCAN+rVV10", "as_run": ["Our DFT code calculated the response to a field by perturbation theory in r²SCAN, and the vibrations at Γ from displacements in r²SCAN+rVV10, for the relaxed crystal."], "by_quantity": ["birefringence: r²SCAN, of the electrons alone, at long wavelengths; in size", "electronic permittivity: r²SCAN", "refractive index: r²SCAN, of the electrons alone, at long wavelengths"], "in_general": "Perturbation theory gives the electronic permittivity and, except in most magnets, the Born charges. Where it can't take the ground state's functional, another stands in. Harmonic vibrations give the ions' part. Against measurements, r²SCAN's electronic permittivity was typically 5% off (HSE06's 2%), at worst 31% high or 66% low, and the top frequency 3%. Across 120 crystals, r²SCAN's static permittivity was typically 4% off below 20, and 21% above. Our DFT code gives the electrons' response and force constants. A repeat uses VASP. Our own scripts take slopes where runs give only forces or Berry phases, impose symmetry and sum rules, find the modes, and apply Gonze and Lee's formulas."}, "notes": ["Our DFT code calculated the response to a field by perturbation theory in r²SCAN, and the vibrations at Γ from displacements in r²SCAN+rVV10, for the relaxed crystal."], "structure": {"cell": {"a": 13.497, "b": 7.666, "c": 4.588}, "sites": [["Ba", "4c", 0.043, 0.25, 0.2142], ["Si", "8d", 0.183, 0.5483, 0.6301], ["O", "4c", 0.3394, 0.25, 0.03], ["O", "8d", 0.0861, 0.0374, 0.7585], ["O", "8d", 0.2188, 0.0573, 0.3387]], "relaxed_in": "r²SCAN+rVV10", "starting_structure": "a measured one from the Crystallography Open Database"}, "values": {"electronic_permittivity": "2.65 (in r²SCAN)", "static_permittivity": 7.4, "refractive_index": "1.629 (in r²SCAN)", "birefringence": "0.029 (in r²SCAN)", "lowest_optical_vibration_at_Γ_in_cm⁻¹": 54, "highest_vibration_at_Γ_without_the_longitudinal_shift_in_cm⁻¹": 1177, "highest_vibration_at_Γ_with_the_longitudinal_shift_in_cm⁻¹": 1178}, "notes_on_the_results": {"notes": ["Electronic permittivity ε∞, with the ions held: 2.69 along a, 2.67 along b and 2.60 along c, with a mean of 2.65. Well below the gap and above the vibrations, the mean gives a refractive index of 1.629, and the birefringence is 0.029.", "Born charges in e, as means over directions: Ba +2.63, Si +3.12, O1 −1.79 (principal values −2.90, −1.36 and −1.10), O2 −1.76 (principal values −2.12, −1.68 and −1.48), O3 −1.78 (principal values −2.76, −1.55 and −1.04).", "Static permittivity, with the ions free and the cell held: 6.32 along a, 7.77 along b and 8.05 along c, with a mean of 7.38. Of the 4.73 that the ions add to the mean, 1.08 comes from the vibration at 97 cm⁻¹ (kinetic energy 51% Ba, 29% O and 20% Si), 0.98 from that at 118 cm⁻¹ (48% Ba, 31% O and 20% Si) and 0.54 from that at 140 cm⁻¹ (55% O, 33% Ba and 11% Si). The polar vibrations' mean frequency, weighted by what each adds and taken over inverse squares, is 139 cm⁻¹.", "Optical vibrations at Γ, without the longitudinal shift, run from 54 to 1177 cm⁻¹, and number 93. The lowest one's kinetic energy is 72% O and 27% Si, and the highest one's 61% O and 39% Si. With the field that a long polar wave brings, the highest frequency in any direction is 1178 cm⁻¹."]}, "run_times": {"this_calculation": ["Our DFT code, r²SCAN+rVV10 finite-difference Γ-point phonons with their ground state (32 atoms, 24 k-points): 4.3 min on 16 vCPUs (Intel Xeon).", "Our DFT code, r²SCAN DFPT permittivity and Born charges with their ground state (32 atoms, 24 k-points, further k-points of its own for the field's response): 36 s on 16 vCPUs (AMD EPYC).", "Together these used 79 vCPU-minutes."]}}